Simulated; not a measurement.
{"formula": "FeNi2", "space_group": "C2/m", "property": "relaxed structure and formation energy", "method": {"name": "r²SCAN", "program": "dft", "known_error": "On magnetic metals in our tests, it missed measured formation enthalpies by 0.08 eV per atom and volumes by 2% on average. Its competing phases and elements may have used any of our builds. Put on one zero, their energies agreed within 0.13 meV per atom in nine of ten, but about one magnetic run in fifty ended in another state."}, "notes": ["A learned potential took the relaxation's first steps, and DFT finished it. No distortion of lower symmetry was looked for, except any that an order of spins or orbitals brings, so the crystal may be unstable against one.", "The hull is built from a list of measured and predicted phases of these elements, in the same method. Most of those were relaxed by a learned potential and then loosely by DFT, which in a few left the potential's cell as it was.", "In our tests the cohesive energies of 22 transition metals missed by 0.4 eV per atom on average, and a compound carries its elements' errors in proportion.", "The states at the Fermi level are averaged over about 0.1 eV.", "A label such as Ni1 counts that element's sites, in the structure's order.", "The formation energy is relative to ferromagnetic bcc Fe and ferromagnetic fcc Ni.", "r²SCAN puts the magnetic metals Cr, Fe and Co too low in energy beside many of their compounds, so one that has been made can seem unstable, most of all where that element is among its competing phases. In our tests, the formation energies of CoSb, Co₂P, Zr₂Co, HfCo₂, FeGe, FeSi and Cr₃Si lay about 0.1 to 0.2 eV per atom above measured ones, but those of Pt's alloys with Cr or Fe (CrPt₃, FePt, FePt₃ and Fe₃Pt) lay about as far below.", "r²SCAN can give a metal moments that are too large, or that the real one lacks, and can choose the wrong order."], "structure": {"cell": {"a": 9.239, "b": 2.496, "c": 5.962, "beta": 106.29}, "sites": [["Fe", "4i", 0.0297, 0, 0.2954], ["Ni", "4i", 0.3094, 0, 0.3649], ["Ni", "4i", 0.3583, 0, 0.9726]], "relaxed_in": "r²SCAN", "before_relaxation": {"source": "a calculated one from the Alexandria database", "space_group": "C2/m", "cell": {"a": 9.313, "b": 2.497, "c": 5.987, "beta": 105.61}, "sites": [["Fe", "4i", 0.03, 0, 0.3003], ["Ni", "4i", 0.3082, 0, 0.3634], ["Ni", "4i", 0.3604, 0, 0.973]]}}, "values": {"formation_energy_eV_per_atom": -0.05, "energy_above_hull_meV_per_atom": 72, "cohesive_energy_eV_per_atom": 4.71, "band_gap_eV": 0.0, "states_at_fermi_level_per_eV_per_atom": 0.77, "unenhanced_sommerfeld_coefficient_mJ_per_K2_per_mol_of_atoms": 1.82, "density_g_per_cm3": 8.72, "volume_Å3_per_atom": 11.0, "magnetic_order": "ferromagnetic", "kind_of_order_is_decided_in_this_method": true, "net_moment_μB_per_formula_unit": 4.34, "dimensions_of_bonding": 3, "is_polar": false, "nearest_neighbours_Å": {"Fe–Ni": 2.46, "Ni–Ni": 2.46}, "neighbours": {"Fe": "9 Ni at 2.46 to 2.52 Å and 3 Fe (2 at 2.50 and 1 at 2.65 Å) [anticuboctahedron]", "Ni1": "5 Fe (2 at 2.49, 1 at 2.50 and 2 at 2.52 Å) and 7 Ni (5 at 2.50 and 2 at 2.52 Å) [anticuboctahedron]", "Ni2": "8 Ni (2 at 2.46, 5 at 2.50 and 1 at 2.55 Å) and 4 Fe (2 at 2.46 and 2 at 2.47 Å) [anticuboctahedron]"}, "lowest_mixture_of_other_formulas": [{"formula": "FeNi3", "space_group": "Pm-3m", "share_of_atoms": 0.667, "formation_energy_eV_per_atom": -0.13, "structure_is_from": "the Materials Project"}, {"formula": "FeNi", "space_group": "P4/mmm", "share_of_atoms": 0.333, "formation_energy_eV_per_atom": -0.105, "structure_is_from": "the Materials Project"}], "energy_above_that_mixture_meV_per_atom": 72}, "measured": ["Measured on FeNi2 (awaruite, Pm-3m): density 8.1 g/cm³ (natural mineral, specific gravity, minor Co, S and SiO2).", "Measured on FeNi2 (alloy, Fm-3m): saturation moment per atom 1.444 μB (2 K, SQUID)."], "notes_on_the_results": {"notes": ["Another structure of this formula, one from Alexandria in space group I4_1/amd, lies 56 meV per atom below the crystal. That structure has a formation energy of −0.106 eV per atom and 10.9 Å³ per atom, and is listed with 12 atoms in its primitive cell. On its own mesh of k-points, that structure's gap is zero in r²SCAN."]}, "run_times": {"relaxation_and_ground_state": ["The learned potential PET-OMat, first guess at the structure, which DFT may not use (6 atoms): 13 s on 4 vCPUs (AMD EPYC).", "r²SCAN single point, 6 runs (6 atoms): from 11 s (144 k-points, spin-polarised) to 42 s (480 k-points, spin-polarised, light settings) on 4 vCPUs (Intel Xeon), summing to 2.6 min.", "r²SCAN single point, 13 runs (spin-polarised): from 7 s (12 atoms, 324 k-points, light settings) to 24 s (12 atoms, 624 k-points) on 16 vCPUs, summing to 3.6 min.", "r²SCAN relaxation, 4 runs (spin-polarised): from 20 s (6 atoms, 648 k-points, 7 steps) to 29 s (12 atoms, 300 k-points, 6 steps) on 16 vCPUs, summing to 91 s.", "r²SCAN single point with band energies, 2 runs (6 atoms, 1,536 k-points, spin-polarised): 13 s (bands at 436 k-points) and 39 s (bands at 437 k-points) on 16 vCPUs.", "Together these used 1.8 vCPU-hours."]}}